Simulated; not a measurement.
{"formula": "BaRu3Sn6", "space_group": "Cmcm", "property": "plasma frequency and Fermi velocity", "method": {"name": "r²SCAN", "program": "The DFT code and BoltzTraP2 26.3.1", "known_error": "In our tests on 28 metals, its plasma frequencies missed the measured ones by 13% in the median and were mostly too high, most of all in the magnets Fe and FeSn, at 1.7 and 2.6 times the measured."}, "notes": ["BoltzTraP2 interpolated the bands from 570 irreducible k-points. The sums over the Fermi surface are at 300 K, without spin–orbit coupling. The plasma frequency is Drude's, unscreened. All electrons are taken to have one mean free path λ, which isn't calculated. Correlations that make electrons heavier are left out."], "values": {"plasma_frequency_eV": 2.38, "rms_fermi_velocity_1e5_m_per_s": 3.72, "resistivity_times_mean_free_path_1e-16_ohm_m2": 36.6, "lowest_plasma_frequency_eV": 0.75, "highest_plasma_frequency_eV": 3.35, "resistivity_times_mean_free_path_along_best_axis_1e-16_ohm_m2": 18.8, "resistivity_times_mean_free_path_along_worst_axis_1e-16_ohm_m2": 316}, "structure": {"cell": {"a": 8.141, "b": 26.32, "c": 4.468}, "sites": [["Ba", "4c", 0, 0.0898, 0.25], ["Ru", "4c", 0, 0.5376, 0.25], ["Ru", "8g", 0.1887, 0.7162, 0.25], ["Sn", "4c", 0, 0.2514, 0.25], ["Sn", "4c", 0, 0.6352, 0.25], ["Sn", "8g", 0.1904, 0.8231, 0.25], ["Sn", "8g", 0.191, 0.4527, 0.25]], "relaxed_in": "r²SCAN", "starting_structure": "a calculated one from the Materials Project"}, "ground_state": {"method": "r²SCAN", "program": "dft", "energy_above_hull_meV_per_atom": 0, "magnetic_order": "none"}, "notes_on_the_results": {"notes": ["The plasma frequency is 3.35 eV along c, 2.29 along a and 0.75 along b, with a root mean square of 2.38.", "The resistivity times λ is 18.8 × 10⁻¹⁶ Ω m² along c, 38.9 along a and 316 along b, with a harmonic mean of 36.6."]}, "run_times": {"this_property": ["r²SCAN single point with band energies, 7 runs (20 atoms, 112 k-points): from 18 s (bands at 44 k-points) to 96 s (bands at 320 k-points) on 16 vCPUs (AMD EPYC), summing to 6.6 min.", "BoltzTraP2, band interpolation and Boltzmann transport, 4 runs (20 atoms, 11 bands): from 3 s (44 irreducible k-points) to 7 s (570 irreducible k-points) on 4 vCPUs (AMD EPYC), summing to 17 s.", "Together these used 1.8 vCPU-hours."]}}